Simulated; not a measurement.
{"material": "amorphous SiO₂/largely crystalline HfO₂ with an oxide layer of 75% Pm and 25% Sn", "family": "dipole layers between amorphous silica and largely crystalline hafnia", "design": {"dopant": "Sn", "codopant": "Pm", "share": 75}, "added_cations_1e14_per_cm2": {"Pm": 5.44, "Sn": 1.81}, "method": "Learned potentials made this structure. NEP89 quenched the two films, and PET-MAD relaxed them, and then, with every mass set to 25 u, melted the middle of the stack at 5000 K, held it at 3200 K for 4.5 ps, cooled it to 1400 K in 9 ps and then to 100 K, and relaxed it. r²SCAN in our DFT code at 500 eV (PAW, Γ point, dipole correction) then relaxed it for up to 12 steps, towards 0.12 eV/Å. Atoms tagged 0 stayed where the potentials put them, and those tagged 2 moved as one body. The undoped stacks' and crystalline oxides' values were calculated beforehand in our DFT code, with the same PAW files. A threshold shift is the vacuum step of a blank, which is the same stack with a layer of HfO₂, less this stack's. The learned potential is poor for open 4f shells, so it melted La in place of Pm, and only the DFT relaxation tells the two apart. There Pm is trivalent, with its 4f electrons held in the core, so their levels are left out of the gap.", "check_against_measurements": "This method missed its check: for six elements, differences between mean shifts were 0.32 V off, where 0.25 was allowed and predicting no change gives 0.44. That supports a large change's direction, and not its size. The other quantities are unchecked. No measured shift was compared for Pm. No measured shift was compared for Sn.", "limits": "There is no silicon channel, gate metal or fixed charge, and the layer was put at the interface by hand. The potentials have no explicit long-range electrostatics. PET-MAD's energies favour large dipoles more than r²SCAN's do, so it probably exaggerates differences between layers. The slab's free faces can set its gap. The melt's height is fixed by an assumed volume for each oxide, which the added thickness mostly repeats.", "note": "This is one small glass. Its step scatters from glass to glass by 0.6 to 1.2 V, depending on the layer, so only the mean of many is a prediction. A state's shares are as our DFT code divides it among the atoms, and another division would give other shares.", "caution": "Some of these results are doubtful; see the notes after them.", "zero_of_the_shifts": "The blank only adds HfO₂ to HfO₂, which should shift nothing, yet its vacuum step lies 0.26 ± 0.05 V from that of the stack with no layer, for an unknown cause. So the zero of these shifts is unsure by about that much, and those from the blank were mostly more negative than the measured ones.", "threshold_shift_of_all_cells_V": {"mean": -0.425, "standard_error": 0.08, "cells": 123, "mean_from_the_stack_with_no_layer": -0.168}, "r2SCAN": {"vacuum_step_hafnia_less_silica_eV": -1.712, "slab_gap_eV": 2.428, "highest_filled_state_shares": {"O": 0.94, "Si": 0.06, "Hf": 0.0, "Sn": 0.0, "Pm": 0.0}, "lowest_empty_state_shares": {"O": 0.52, "Si": 0.01, "Hf": 0.31, "Sn": 0.13, "Pm": 0.04}, "threshold_shift_V": -0.194, "largest_force_left_eV_per_angstrom": 0.11, "dopants": {"Pm": {"effective_coordination_number": 5.26, "oxygen_bond_angstrom": 2.361, "share_of_its_oxygens_on_Si": 0.56, "share_of_its_oxygens_on_Hf": 0.52}, "Sn": {"effective_coordination_number": 5.17, "oxygen_bond_angstrom": 2.041, "share_of_its_oxygens_on_Si": 0.09, "share_of_its_oxygens_on_Hf": 0.82}}, "Si_O_Si_bridges": 39, "oxygens_on_one_Si": 18, "O_O_bonds": 0}, "structure_from_the_learned_potentials": {"cell_angstrom": [10.5, 10.5, 29.0], "elements": "O O O O O Si O Si O O O O Si O Si O Si O Si O O O O Si O Si Si Si O Si O O O Si O Si Si O Si Si O O Si O O Si O Si O O O O O O O Si Si O O O O Si O O O O O O Si O O Si O Hf O O O O Hf Hf O O Hf O O Hf O O Hf O Hf O O O O O Hf O Hf O O O O O O O Hf O O O Hf Hf Hf O O Hf O Hf Hf O O O Hf Hf Hf O O O O O O Hf Hf Hf O O Hf O O O O O O Hf Sn O Sn Pm O O O Pm O O O Pm O O O O Pm Pm O Pm O", "tags": "000101110101011001100000000101101110000000101101110011000101111110111101122221211211221121212222121122221221211221121212221111222112111211111212111111111111111111111", "positions_angstrom": [[1.98, 3.914, 7.831], [7.871, 2.614, 7.949], [5.545, 5.747, 6.453], [5.008, 7.931, 10.185], [4.013, 0.08, 5.872], [1.411, 1.912, 11.802], [3.384, 5.087, 10.64], [1.79, 4.975, 11.125], [9.98, 6.447, 5.071], [5.194, 10.09, 19.516], [4.756, 4.007, 8.22], [6.838, 0.967, 11.351], [0.583, 4.335, 8.56], [8.572, 9.485, 11.927], [4.089, 8.682, 11.322], [0.914, 9.46, 8.81], [7.845, 2.907, 6.334], [1.631, 3.481, 11.62], [2.113, 10.46, 9.448], [8.814, 4.104, 5.812], [8.344, 1.584, 5.498], [6.611, 7.559, 8.13], [1.002, 4.284, 5.417], [5.262, 9.753, 6.489], [1.362, 9.98, 6.296], [8.335, 0.04, 6.02], [10.143, 5.045, 5.911], [7.49, 6.124, 15.729], [5.351, 8.254, 5.865], [3.729, 2.023, 13.788], [3.305, 7.578, 12.239], [2.798, 0.661, 8.124], [7.77, 5.575, 11.925], [7.919, 10.421, 10.746], [4.103, 2.475, 10.419], [9.176, 7.733, 5.709], [5.084, 4.227, 6.651], [10.095, 8.07, 7.006], [2.203, 3.553, 6.243], [0.196, 9.522, 7.362], [6.27, 3.27, 6.083], [4.989, 9.603, 8.076], [6.576, 1.633, 12.784], [9.394, 0.018, 7.276], [8.89, 0.911, 9.863], [4.474, 3.858, 9.849], [2.123, 1.965, 5.938], [3.272, 8.595, 16.741], [8.72, 6.717, 16.717], [5.825, 4.558, 10.595], [6.756, 10.362, 6.36], [8.835, 9.25, 5.092], [1.215, 5.992, 12.276], [7.139, 9.466, 9.713], [10.26, 2.956, 8.733], [2.582, 0.539, 6.525], [6.294, 7.138, 6.582], [3.085, 9.599, 10.437], [7.734, 7.048, 5.902], [3.855, 3.641, 13.624], [8.29, 3.437, 10.379], [7.248, 4.184, 11.328], [6.809, 3.241, 12.624], [5.156, 9.232, 12.406], [1.483, 1.069, 10.424], [10.331, 5.324, 7.514], [10.425, 1.764, 12.376], [0.8, 5.224, 9.872], [8.822, 2.409, 9.246], [3.318, 1.953, 18.176], [3.7, 4.014, 5.834], [5.913, 8.67, 9.06], [10.469, 1.871, 18.278], [1.775, 7.431, 22.401], [5.273, 0.748, 23.929], [0.025, 1.061, 22.103], [5.272, 3.555, 23.867], [7.451, 0.824, 13.89], [8.776, 2.18, 22.396], [5.466, 6.056, 18.553], [3.286, 6.108, 14.552], [1.773, 0.748, 23.924], [8.856, 0.465, 17.526], [7.33, 1.952, 18.027], [5.276, 8.808, 23.875], [5.276, 7.432, 22.406], [1.942, 8.319, 15.833], [1.747, 10.137, 20.096], [3.526, 10.096, 23.501], [1.843, 7.626, 20.265], [0.027, 10.098, 23.499], [3.032, 9.797, 17.862], [3.524, 1.062, 22.109], [8.775, 5.995, 23.926], [5.27, 5.994, 23.929], [7.029, 8.84, 21.924], [6.996, 9.079, 19.582], [0.025, 6.314, 22.107], [1.851, 7.316, 13.727], [1.845, 4.218, 18.249], [1.773, 5.994, 23.922], [3.524, 6.315, 22.106], [1.771, 3.555, 23.862], [7.024, 6.316, 22.114], [5.238, 2.365, 20.284], [3.518, 3.584, 21.912], [0.022, 4.844, 23.491], [7.054, 7.43, 18.529], [0.024, 8.835, 21.921], [5.14, 7.584, 20.184], [0.016, 8.926, 19.766], [3.521, 4.845, 23.493], [5.274, 2.18, 22.4], [0.042, 6.797, 14.718], [3.65, 1.828, 15.412], [7.026, 10.098, 23.505], [8.936, 7.6, 20.251], [1.774, 2.18, 22.393], [6.945, 3.172, 19.556], [1.778, 8.806, 23.87], [8.773, 3.556, 23.865], [0.02, 3.586, 21.908], [10.347, 8.047, 16.261], [1.67, 0.861, 18.561], [8.79, 6.198, 18.743], [7.348, 7.13, 14.433], [7.023, 3.589, 21.914], [7.025, 1.065, 22.115], [8.776, 8.807, 23.878], [7.151, 5.177, 19.46], [0.216, 7.363, 18.177], [7.023, 4.845, 23.498], [3.603, 8.92, 19.837], [1.8, 6.092, 18.916], [8.765, 2.6, 20.296], [8.78, 0.749, 23.926], [10.484, 3.414, 19.651], [1.77, 2.415, 20.206], [0.792, 3.876, 15.534], [3.626, 5.461, 19.621], [9.21, 1.678, 15.891], [3.533, 8.838, 21.919], [9.225, 4.243, 18.035], [8.776, 7.434, 22.406], [9.486, 3.595, 16.157], [5.195, 3.992, 18.301], [3.587, 3.423, 19.599], [2.899, 4.097, 15.903], [8.069, 4.665, 15.262], [6.098, 5.99, 16.569], [3.483, 7.336, 17.847], [9.246, 7.155, 12.656], [0.264, 9.878, 17.851], [9.125, 9.515, 15.854], [5.089, 1.285, 13.328], [4.711, 5.563, 12.767], [0.573, 8.81, 13.247], [4.567, 9.098, 15.938], [7.094, 9.933, 17.649], [0.072, 5.425, 19.759], [9.832, 0.284, 13.806], [5.21, 0.877, 17.365], [8.83, 10.088, 19.565], [6.238, 9.303, 14.293], [2.447, 1.4, 12.992]]}, "structure_after_r2SCAN": {"cell_angstrom": [10.5, 10.5, 29.0], "elements": "O O O O O Si O Si O O O O Si O Si O Si O Si O O O O Si O Si Si Si O Si O O O Si O Si Si O Si Si O O Si O O Si O Si O O O O O O O Si Si O O O O Si O O O O O O Si O O Si O Hf O O O O Hf Hf O O Hf O O Hf O O Hf O Hf O O O O O Hf O Hf O O O O O O O Hf O O O Hf Hf Hf O O Hf O Hf Hf O O O Hf Hf Hf O O O O O O Hf Hf Hf O O Hf O O O O O O Hf Sn O Sn Pm O O O Pm O O O Pm O O O O Pm Pm O Pm O", "tags": "000101110101011001100000000101101110000000101101110011000101111110111101122221211211221121212222121122221221211221121212221111222112111211111212111111111111111111111", "positions_angstrom": [[1.98, 3.914, 7.831], [7.871, 2.614, 7.949], [5.545, 5.747, 6.453], [5.026, 8.013, 10.221], [4.013, 0.08, 5.872], [1.296, 2.093, 11.652], [3.366, 5.273, 10.571], [1.759, 5.153, 11.02], [9.98, 6.447, 5.071], [5.005, 10.594, 19.014], [4.756, 4.007, 8.22], [6.785, 1.056, 11.141], [0.583, 4.335, 8.56], [8.584, 9.615, 11.832], [4.145, 8.846, 11.341], [0.914, 9.46, 8.81], [7.845, 2.907, 6.334], [1.594, 3.652, 11.462], [2.092, 10.504, 9.439], [8.814, 4.104, 5.812], [8.344, 1.584, 5.498], [6.611, 7.559, 8.13], [1.002, 4.284, 5.417], [5.262, 9.753, 6.489], [1.362, 9.98, 6.296], [8.335, 0.04, 6.02], [10.143, 5.045, 5.911], [7.425, 6.43, 15.264], [5.351, 8.254, 5.865], [3.647, 2.28, 13.476], [3.277, 7.74, 12.19], [2.798, 0.661, 8.124], [7.812, 5.712, 11.773], [7.893, 10.492, 10.632], [4.081, 2.647, 10.494], [9.176, 7.733, 5.709], [5.084, 4.227, 6.651], [10.095, 8.07, 7.006], [2.203, 3.553, 6.243], [0.196, 9.522, 7.362], [6.27, 3.27, 6.083], [4.989, 9.603, 8.076], [6.429, 1.758, 12.537], [9.394, 0.018, 7.276], [8.914, 0.955, 9.812], [4.458, 3.983, 9.836], [2.123, 1.965, 5.938], [3.195, 9.089, 16.333], [8.582, 7.137, 16.221], [5.789, 4.752, 10.549], [6.756, 10.362, 6.36], [8.835, 9.25, 5.092], [1.148, 6.224, 12.092], [7.182, 9.473, 9.628], [10.26, 2.956, 8.733], [2.582, 0.539, 6.525], [6.294, 7.138, 6.582], [3.106, 9.732, 10.46], [7.734, 7.048, 5.902], [3.79, 3.904, 13.352], [8.255, 3.54, 10.295], [7.237, 4.327, 11.232], [6.775, 3.353, 12.477], [5.214, 9.332, 12.43], [1.432, 1.154, 10.342], [10.331, 5.324, 7.514], [10.283, 2.027, 12.135], [0.781, 5.355, 9.769], [8.814, 2.459, 9.236], [3.126, 2.486, 17.648], [3.7, 4.014, 5.834], [5.921, 8.682, 9.044], [10.273, 2.363, 17.768], [1.598, 7.95, 21.854], [5.096, 1.267, 23.382], [-0.152, 1.58, 21.555], [5.095, 4.074, 23.319], [7.262, 0.973, 13.688], [8.599, 2.7, 21.849], [5.298, 6.552, 18.0], [3.154, 6.259, 14.431], [1.596, 1.267, 23.377], [8.624, 0.89, 17.013], [7.095, 2.401, 17.487], [5.1, 9.327, 23.328], [5.099, 7.951, 21.858], [1.909, 8.57, 15.518], [1.55, 10.647, 19.559], [3.349, 10.616, 22.953], [1.661, 8.129, 19.721], [-0.15, 10.618, 22.951], [2.862, 10.333, 17.357], [3.348, 1.581, 21.561], [8.598, 6.514, 23.379], [5.093, 6.513, 23.381], [6.852, 9.359, 21.376], [6.792, 9.535, 19.056], [-0.152, 6.833, 21.559], [1.811, 7.425, 13.626], [1.684, 4.735, 17.703], [1.596, 6.514, 23.375], [3.348, 6.834, 21.559], [1.594, 4.074, 23.314], [6.847, 6.835, 21.566], [5.051, 2.896, 19.727], [3.341, 4.104, 21.364], [-0.155, 5.363, 22.944], [6.887, 7.905, 17.981], [-0.152, 9.354, 21.373], [5.026, 8.102, 19.683], [-0.15, 9.417, 19.192], [3.344, 5.364, 22.945], [5.097, 2.699, 21.852], [-0.027, 6.823, 14.45], [3.658, 2.111, 15.109], [6.849, 10.617, 22.957], [8.765, 8.093, 19.708], [1.597, 2.699, 21.846], [6.774, 3.647, 18.991], [1.601, 9.325, 23.323], [8.596, 4.075, 23.318], [-0.157, 4.105, 21.361], [10.209, 8.479, 15.626], [1.478, 1.361, 18.016], [8.648, 6.681, 18.211], [7.38, 7.41, 13.948], [6.846, 4.108, 21.366], [6.848, 1.585, 21.568], [8.6, 9.326, 23.331], [6.988, 5.635, 18.856], [0.06, 7.868, 17.628], [6.846, 5.364, 22.95], [3.433, 9.408, 19.31], [1.611, 6.609, 18.355], [8.576, 3.102, 19.753], [8.603, 1.268, 23.378], [10.31, 3.911, 19.122], [1.599, 2.934, 19.67], [0.791, 3.961, 15.057], [3.448, 5.973, 19.099], [9.076, 2.056, 15.397], [3.356, 9.357, 21.372], [9.119, 4.719, 17.502], [8.599, 7.953, 21.859], [9.482, 3.96, 15.671], [4.952, 4.514, 17.698], [3.402, 3.948, 19.063], [2.853, 4.246, 15.619], [7.965, 4.957, 14.863], [5.979, 6.455, 16.004], [3.472, 7.927, 17.496], [9.199, 7.311, 12.426], [0.089, 10.393, 17.294], [8.781, 9.849, 15.455], [4.92, 1.472, 12.963], [4.654, 5.793, 12.542], [0.274, 9.078, 13.621], [4.488, 9.599, 15.566], [6.837, 10.381, 17.099], [-0.062, 5.925, 19.239], [9.57, 0.585, 13.523], [5.007, 1.312, 16.919], [8.627, 10.553, 19.01], [6.369, 9.48, 14.326], [2.294, 1.614, 12.87]]}, "notes_on_the_results": {"known_limit": "Where our DFT code holds a lanthanide's 4f shell in the core, it uses pslibrary's PAW files with an added f projector. That projector was set by agreement with VASP, so a repeat in VASP isn't wholly independent. "}, "run_times": ["melt and quench of 2 cells with the learned potential PET-MAD, 64 runs (165 atoms): 2,199 to 6,314 s each on 4 vCPUs (AMD EPYC, Intel Xeon).", "r²SCAN relaxation in our DFT code, 126 runs (165 atoms): 157 to 1,215 s each on 16 vCPUs (AMD EPYC, Intel Xeon).", "HSE06 single point in our DFT code, 4 runs (165 atoms): 413 to 1,012 s each on 16 vCPUs (AMD EPYC, Intel Xeon)."]}